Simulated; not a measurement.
{"step": "TiCl4* + SiCl3* → TiCl3* + SiCl4*", "face": "C54-TiSi₂(131)", "about": "Part of a network of reactions for the thermal atomic layer deposition of TiSi2 on itself. The slab was cut from the crystal at rev-vdW-DF2's lattice (a = 4.805, b = 8.267, c = 8.541 Å), and is 7.5 Å thick, with its lowest 50% of atoms held and Si and Ti outermost. In rev-vdW-DF2 its surface energy is 10% above that of the lowest face that was tried, (111), at chemical potentials midway between those of the film's equilibria with its two neighbouring solids. In rev-vdW-DF2's tests of this slab with Cl, CO and an adatom, a finer k-mesh than the energies' moved an energy of adsorption by up to 0.01 eV (0.8%), a wider cell (where the site was the same) by 0.008 eV (0.5%), and more held layers by 0.01 eV (0.7%), where the percentages are of those energies' mean size. By rev-vdW-DF2's static energies this ending would take up more Si even at the film's Si-poor limit, so a lone fragment here binds to a face that would probably be partly covered. The film is taken to be this form of the crystal, though it may grow in another, or be amorphous.", "method": "Plane-wave PAW DFT in our DFT code. rev-vdW-DF2 made the structures and vibrations, from starts that learned potentials proposed, and r²SCAN+rVV10, optB88-vdW and RPBE are single points on those structures. optB88-vdW is close kin to rev-vdW-DF2, so their agreement shows little, and RPBE has no dispersion, so it binds large fragments too weakly. A star marks what is adsorbed. Each fragment is alone in its cell on a clean face, where a film that grows is crowded and rough. Energies are electronic, with no zero-point energy unless they say so. The slab is Ti24Si48, with its lowest 36 atoms held, in a cell of 1.11 nm² by 27.5 Å, with a dipole correction. Its k-mesh is 2×2 shifted for structures and 3×3 shifted for energies, which are extrapolated from a Gaussian smearing of 0.2 eV. Each energy had a search for lower electronic states. rev-vdW-DF2's also tested for a magnet, and the other methods have spin only where it found one. Wavenumbers are with the slab held still, so by the reduced mass the stretch of a bond to one of its atoms is too low, by up to about half where that atom is much the lighter. Reactants and products are each at their lowest found, and apart, from runs that aren't among those timed here. For a metal complex that any cycle doses, a whole silane, H2, O2, O3 and N2O, that is only among the forms in which it lands from the gas. Atoms count as bonded within 1.22 times the sum of their covalent radii plus 0.1 Å, and hollows of different stacking aren't told apart.", "search": "The learned potential PET-MAD began 18 scans and 40 guesses with the bonds half made, and refined the lowest, which it also tried at 24 other places. Another learned potential climbed from 32 copies of the lowest tops. DFT tried 2 of the lowest paths, and a lower one may exist. Moves between sites and conformers are taken to be faster than the step. One calculator jumped between all these structures, which is the likely cause of any warning on its trajectory's energy.", "known_errors": ["Against 15 barriers of small molecules on Ru, Rh, Ir and NiAl, derived from measurements (three are those of functionals that match molecular beams, one of them RPBE), the mean absolute error was 0.41 eV (46% of the mean size) in rev-vdW-DF2, 0.50 (55%) in r²SCAN+rVV10, 0.35 (39%) in optB88-vdW and 0.16 (18%) in RPBE. On average rev-vdW-DF2 put the 7 from the gas 0.56 eV (77%) too low, the 5 splittings on the surface 0.29 eV (31%) too low and the 3 recombinations 0.28 eV (22%) too high. In rev-vdW-DF2, 29 differences between them of over 0.2 eV (0.87 on average) were 58% off, and 86% had the right sign. So rev-vdW-DF2 missed our pass mark (0.2 eV and 25%, with differences under 50% off and 85% right in sign). RPBE met it. Trends between faces are barely tested. No measured case had a halogen, a precursor or a large ligand, or was on Mo or a silicide.", "In all 26 whole reactions that were checked against tabulated enthalpies (of metal halides, carbonyls and RuO₄), all four methods put the way from the gaseous precursor to the film too far uphill, by a mean 1.6 to 1.9 eV a molecule (47% to 57% of the mean size). Their spread doesn't show this error, and how it's shared among the steps is unknown.", "A random 162 steps were searched again on PET-MAD alone, about three times as hard and from another seed. In rev-vdW-DF2 its top was over 0.1 eV lower (about 14% of a typical barrier) in 24, and that much higher in 11. Only 10 of the lower ones were converged saddles that lead to the products, and those were at most 0.5 eV lower.", "As a test of the program alone, VASP made r²SCAN+rVV10 single points on the same structures for 1099 steps of smaller fragments without spin. Its barriers differed from our DFT code's by a mean 0.004 eV (0.6% of their mean size), and by at most 0.03."], "outcome": "The top is a saddle that was converged on DFT's forces, with a negative curvature along its mode. DFT relaxations from its two sides gave the structures before and after it. Those could stop at 0.05 eV/Å, so either may be a shelf and no true minimum.", "top_above_the_reactants_eV": {"rev-vdW-DF2": 1.51, "r²SCAN+rVV10": 1.52, "optB88-vdW": 1.4, "RPBE": 1.42, "range": "0.12 eV, 8% of their mean size (0.12 eV without RPBE)"}, "reaction_energy_eV": {"rev-vdW-DF2": 1.53, "r²SCAN+rVV10": 1.36, "optB88-vdW": 1.39, "RPBE": 0.77, "range": "0.76 eV, 60% of their mean size (0.17 eV without RPBE)", "signs": "agree"}, "rates": {"about": "By transition-state theory, at kT/h over the highest in free energy of the top and the two sides, with no tunnelling, diffusion or count of equivalent paths. Where two fragments meet, a constant is per site, and is to be multiplied by both coverages. The adsorbate's atoms vibrate harmonically on a rigid slab, with imaginary modes and those under 50 cm⁻¹ raised to that, which understates the entropy of what is loosely bound.", "°C": [200, 300, 400], "forward": {"rev-vdW-DF2_zero_point_change_to_the_top_eV": 0.0, "rev-vdW-DF2_prefactor_over_the_top_at_300_°C_per_s": "6.5e+12", "log10_rate_constant_per_s": {"rev-vdW-DF2": [-3.3, -0.5, 1.5], "r²SCAN+rVV10": [-3.4, -0.6, 1.4], "optB88-vdW": [-2.1, 0.5, 2.3], "RPBE": [-2.3, 0.3, 2.2], "range": [1.3, 1.1, 0.9], "range_without_RPBE": [1.3, 1.1, 0.9]}}, "backward": {"rev-vdW-DF2_zero_point_change_to_the_top_eV": -0.03, "rev-vdW-DF2_prefactor_over_the_top_at_300_°C_per_s": "8.5e+11", "log10_rate_constant_per_s": {"rev-vdW-DF2": [12.5, 12.4, 12.4], "r²SCAN+rVV10": [10.5, 10.8, 11.0], "optB88-vdW": [12.1, 12.1, 12.1], "RPBE": [5.3, 6.5, 7.3], "range": [7.2, 5.9, 5.1], "range_without_RPBE": [2.0, 1.6, 1.4]}}}, "in_rev-vdW-DF2": {"apart": {"TiCl4*": "Ti to 2 Si and 3 Ti; Cl to 1 Ti (×3); Cl to 1 Si and 1 Ti", "SiCl3*": "Cl to 1 Ti (×2); Si to 1 Si and 2 Ti", "TiCl3*": "Ti to 3 Si and 2 Ti; Cl to 1 Ti (×2)", "SiCl4*": "Cl to 1 Ti (×2)"}, "along_the_path": {"before": {"eV_against_the_top_on_the_structures_mesh": -0.19, "parting_Ti1–Cl5_Å": 2.54, "forming_Cl5–Si7_Å": 3.36, "bonded": "Ti to 3 Si and 2 Ti; Cl to 1 Ti (×4); Si to 1 Si"}, "top": {"eV_against_the_top_on_the_structures_mesh": 0.0, "parting_Ti1–Cl5_Å": 3.59, "forming_Cl5–Si7_Å": 2.53, "bonded": "Ti to 3 Si and 2 Ti; Cl to 1 Ti (×4); Si to 1 Si"}, "after": {"eV_against_the_top_on_the_structures_mesh": -0.07, "parting_Ti1–Cl5_Å": 4.37, "forming_Cl5–Si7_Å": 2.16, "bonded": "Ti to 3 Si and 2 Ti; Cl to 1 Ti (×4); Si to 1 Si; Cl to 1 Si and 1 Ti"}}, "at_the_top": {"bonds_to_the_slab_Å": {"Ti1–Si(s)": [2.72, 2.73, 2.91], "Ti1–Ti(s)": [3.08, 3.33], "Cl2–Ti(s)": [2.36], "Cl5–Ti(s)": [2.38], "Cl6–Ti(s)": [2.5], "Si7–Si(s)": [2.42], "Cl8–Ti(s)": [2.65]}, "own_bonds_Å": {"Ti1–Cl2": 2.4, "Ti1–Cl3": 2.23, "Ti1–Cl4": 2.25, "Cl5–Si7": 2.53, "Cl6–Si7": 2.27, "Si7–Cl8": 2.31, "Si7–Cl9": 2.07}, "bader_charge_e": -1.14, "bader_charges_e": {"Ti1": 1.59, "Cl2": -0.6, "Cl3": -0.55, "Cl4": -0.56, "Cl5": -0.61, "Cl6": -0.67, "Si7": 1.63, "Cl8": -0.67, "Cl9": -0.69}, "work_function_eV": {"clean": 4.38, "with_it": 5.33}, "d_band_centre_of_the_bonded_atoms_when_clean_eV": 1.02, "largest_move_of_a_slab_atom_Å": 0.44, "wavenumbers_cm-1": "33i 50 61 61 67 71 77 85 92 103 112 130 148 153 174 180 185 204 214 227 233 276 299 342 368 415 524", "structure_Å": "Ti1 0.00 0.00 1.86; Cl2 2.07 1.11 2.35; Cl3 -1.61 0.95 3.08; Cl4 0.77 -1.89 2.83; Cl5 -2.23 -2.79 2.21; Cl6 -4.91 -4.56 2.35; Si7 -4.71 -2.33 2.03; Cl8 -7.00 -2.05 1.89; Cl9 -4.64 -1.53 3.94; Si(s) 0.81 -1.12 -0.50; Si(s) -1.86 0.03 -0.37; Si(s) -0.29 1.93 -0.03; Ti(s) -1.36 -2.43 0.03; Ti(s) 2.27 0.92 0.00; Ti(s) -5.01 -5.58 0.07; Si(s) -3.99 -1.37 -0.07; Ti(s) -7.99 -2.14 -0.56"}}, "notes": ["SiCl4* is taken as it lands from the gas, with no full bond from its Si to the slab. A form with one may be much lower, and may be the one in which it lands on another face.", "Past the top further bonds part, to give TiCl3* + SiCl3* + Cl*, so the path doesn't end at the equation's products, and any backward rate follows only from detailed balance."], "run_times": ["a search for a fragment's poses with the learned potential PET-MAD (77 atoms): 1,008 s on 16 vCPUs (Intel Xeon).", "a search for a step's saddles with the learned potential PET-MAD (81 atoms): 1,448 s on 16 vCPUs (AMD EPYC).", "rev-vdW-DF2 search for a saddle and its ends in our DFT code, with the learned potential PET-MAD choosing the steps, 2 runs (81 atoms): 251 to 503 s each on 16 vCPUs (AMD EPYC).", "rev-vdW-DF2 relaxation of a slab in our DFT code (72 atoms): 31 s on 16 vCPUs (AMD EPYC).", "rev-vdW-DF2 single point on a slab in our DFT code, with a search for lower electronic states, 3 runs (72 to 81 atoms): 82 to 1,055 s each on 16 vCPUs (AMD EPYC, Intel Xeon).", "r²SCAN+rVV10 single point on a slab in our DFT code, with a search for lower electronic states, 2 runs (72 to 81 atoms): 293 to 367 s each on 16 vCPUs (Intel Xeon).", "optB88-vdW single point on a slab in our DFT code, with a search for lower electronic states, 2 runs (72 to 81 atoms): 33 to 39 s each on 16 vCPUs (AMD EPYC).", "RPBE single point on a slab in our DFT code, with a search for lower electronic states, 2 runs (72 to 81 atoms): 40 to 87 s each on 16 vCPUs (AMD EPYC, Intel Xeon).", "searches for saddles and their ends with a learned potential, and not DFT (81 atoms): 49 s on one shared H100.", "rev-vdW-DF2 force constants of an adsorbate by finite differences in our DFT code, 2 runs (81 atoms): 210 to 868 s each on 16 vCPUs (AMD EPYC, Intel Xeon)."]}